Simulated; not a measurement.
{"formula": "PtGeS4", "space_group": "P2/m", "property": "band gap", "method": {"name": "HSE06, without phonons or spin–orbit coupling, but for the values that name the coupling", "program": "dft", "known_error": "In our tests on nine compounds of Pd, Pt or Ir without moments, none an oxide, fluoride or chloride, HSE06 missed the measured gap by 0.3 eV on average, either way."}, "notes": ["HSE06's band edges were sought on its k-mesh, at points where the ground state's bands lie at or near their edges, and where its own levels pointed to a narrower gap. So a place that symmetry doesn't fix is usually taken from those bands, and is only rough.", "The change that spin–orbit coupling makes to the gap is from HSE06 made self-consistent with it.", "Coordinates of k are in the reciprocal axes of the conventional cell."], "caution": "The crystal's structure or ground state is in some doubt; see the notes after the results.", "structure": {"cell": {"a": 5.992, "b": 3.482, "c": 5.601, "beta": 91.1}, "sites": [["Pt", "1a", 0, 0, 0], ["Ge", "1e", 0.5, 0.5, 0], ["S", "2m", 0.3325, 0, 0.2396], ["S", "2n", 0.1613, 0.5, 0.7718]], "relaxed_in": "r²SCAN+rVV10", "starting_structure": "a calculated one from the Open Quantum Materials Database"}, "values": {"band_gap_eV": 1.82, "gap_type": "indirect", "valence_top_at": "near k = (0, 0.11, 0)", "conduction_bottom_at": "near k = (0.24, 0.26, −0.19)", "least_direct_gap_eV": 2.15, "least_direct_gap_at": "Γ", "band_gap_with_spin_orbit_eV": 1.87, "least_direct_gap_with_spin_orbit_eV": 2.15}, "ground_state": {"method": "r²SCAN+rVV10", "program": "dft", "energy_above_hull_meV_per_atom": 13, "band_gap_eV": 1.24, "band_gap_with_spin_orbit_eV": 1.27, "magnetic_order": "none"}, "notes_on_the_results": {"notes": ["The remaining notes are on the crystal's structure and ground state.", "The crystal's relaxation moved far from the starting structure."]}, "run_times": {"this_property": ["HSE06 single point with band energies, 2 runs (6 atoms): 7 s (45 k-points, bands at 2 k-points) and 13 s (128 k-points, bands at 7 k-points) on 16 vCPUs (AMD EPYC).", "HSE06+SOC single point with band energies (6 atoms, 45 k-points, bands at 2 k-points): 34 s on 16 vCPUs (AMD EPYC).", "Together these used 14 vCPU-minutes."]}}